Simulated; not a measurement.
{"formula": "Cs3TlCe2Te6", "space_group": "C2/m", "property": "spin–orbit splittings at the band edges", "method": {"name": "r²SCAN with spin–orbit coupling", "program": "dft", "known_error": "In our tests on 11 semiconductors with no atom heavier than tellurium, r²SCAN's split-off energies were typically 5% under the measured ones (in Carrier and Wei, arXiv:cond-mat/0403409), while its gaps are usually too narrow, and its spin splittings have had only one test against measurement (Sakano et al., arXiv:1205.3005)."}, "notes": ["The bands, and so the gap, were made self-consistent with spin–orbit coupling, with no atom moved.", "The crystal has an inversion, which with time reversal keeps every level twofold, so no band's spins are split.", "Coordinates of k are in the reciprocal axes of the conventional cell.", "The remaining notes are on the crystal's structure and ground state.", "r²SCAN leaves the 4f electron of trivalent Ce at the Fermi level, which can make an insulator a metal. A partly filled 4f shell has several states in r²SCAN, and a calculation can end in one that is up to 0.1 eV per atom above the lowest."], "caution": "The crystal's structure or ground state is in some doubt; see the notes after the results.", "values": {"r²SCAN_gap_without_the_coupling_eV": 0.5, "r²SCAN_gap_with_the_coupling_eV": 0.44, "valence_top_at": "near k = (0.03, 0.25, −0.47)", "conduction_bottom_at": "near k = (0.03, 0.25, −0.47)", "valence_spin_splitting_meV": 0, "valence_spin_splitting_coefficient_α_eV_Å": 0, "conduction_spin_splitting_meV": 0, "conduction_spin_splitting_coefficient_α_eV_Å": 0}, "structure": {"cell": {"a": 8.171, "b": 14.063, "c": 9.098, "beta": 107}, "sites": [["Cs", "2a", 0, 0, 0], ["Cs", "4g", 0, 0.3481, 0], ["Tl", "2d", 0, 0.5, 0.5], ["Ce", "4h", 0, 0.1685, 0.5], ["Te", "4i", 0.2012, 0, 0.6874], ["Te", "8j", 0.2477, 0.3185, 0.6971]], "relaxed_in": "r²SCAN+rVV10", "starting_structure": "a calculated one from the Alexandria database"}, "ground_state": {"method": "r²SCAN+rVV10", "program": "dft", "energy_above_hull_meV_per_atom": 65, "magnetic_order": "none"}, "notes_on_the_results": {"notes": ["Without the coupling, neither edge is a threefold level that lies clear of the other bands, so no split-off energy is given.", "The remaining notes are on the crystal's structure and ground state.", "In r²SCAN+rVV10, a gap as narrow as this crystal's is often half the real one, or less.", "Its Ce comes out tetravalent, with no moment, which is doubtful in a compound without N, O, F or Cl: in our tests Ce was trivalent in all 30 such compounds that had a gap and a measured structure, though most of their formulas ask for that. So the real crystal, if it exists, may have moments on Ce, and then a narrower gap or none, whatever the method's usual error."]}, "run_times": {"this_property": ["r²SCAN single point (12 atoms, 3×3×3 k-mesh): 23 s on 4 vCPUs (Intel Xeon).", "r²SCAN single point (12 atoms, 100 k-points): 20 s on 16 vCPUs (Intel Xeon).", "r²SCAN single point with band energies, 2 runs (12 atoms, 48 k-points): 16 s (bands at 97 k-points) and 17 s (bands at 32 k-points) on 16 vCPUs.", "r²SCAN+SOC single point with band energies (12 atoms, 32 k-points, with a search for the band edges over many further k-points): 16 s on 16 vCPUs (AMD EPYC).", "Together these used 20 vCPU-minutes."]}}